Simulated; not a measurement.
{"formula": "CoS", "space_group": "P6_3/m", "property": "magnetic ground state among collinear orders", "method": {"name": "r²SCAN", "program": "dft", "known_error": "On metals of V to Ni other than oxides and halides in our tests, it told rightly whether a magnet has a net moment or is an antiferromagnet in 82 of 96, made strong magnets' net moments 14% too large on average, and gave moments to 13 of 22 that have no magnetic order. Its competing phases and elements may have used any of our builds. Put on one zero, their energies agreed within 0.13 meV per atom in nine of ten, but about one magnetic run in fifty ended in another state."}, "notes": ["The moments are spins alone, and a site's is that within a sphere whose radius is about 0.4 of its atom's shortest bond.", "Plain r²SCAN's moments in the antiferromagnetic metals that we tested were about right where the measured ones are large, but 1 to 2 μB too high where those are about 2 μB or less. Plain r²SCAN also gives moments, small or large, to many metals that have no magnetic order.", "Without a U, r²SCAN can turn an insulating sulfide or selenide with moments into a metal, as r²SCAN did GaV₄S₈ in our tests, though most such metals had no gap in HSE06 either."], "caution": "Some of these results are doubtful; see the notes after them.", "values": {"magnetic_order": "antiferromagnetic", "kind_of_order_is_decided_in_this_method": true, "net_moment_μB_per_formula_unit": 0.0, "site_moments_μB": {"Co": [1.46, -1.46]}, "list_of_orders": [{"order": "the ground state's order (spins opposed in all of the Co–Co pairs at 2.58 Å, all at 3.83 Å and none at 3.88 Å)", "energy_meV_per_magnetic_atom": -138}, {"order": "spins opposed in all of the Co–Co pairs at 2.58 Å, 1/3 at 3.83 Å and 2/3 at 3.88 Å", "energy_meV_per_magnetic_atom": -80}, {"order": "spins opposed in half of the Co–Co pairs at 2.58 Å, half at 3.83 Å and 2/3 at 3.88 Å", "energy_meV_per_magnetic_atom": -66}, {"order": "spins opposed in half of the Co–Co pairs at 2.58 Å, half at 3.83 Å and none at 3.88 Å", "energy_meV_per_magnetic_atom": -53}, {"order": "parallel spins (1.0 μB on Co)", "energy_meV_per_magnetic_atom": 0}]}, "structure": {"cell": {"a": 8.368, "c": 3.682}, "sites": [["Co", "6h", 0.0462, 0.4231, 0.25], ["S", "6h", 0.1028, 0.7092, 0.25]], "relaxed_in": "r²SCAN", "starting_structure": "a calculated one from the Alexandria database"}, "ground_state": {"method": "r²SCAN", "program": "dft", "energy_above_hull_meV_per_atom": 129}, "notes_on_the_results": {"notes": ["By their coarse meshes of k-points, the list's energies can be several meV off.", "The crystal lies 129 meV per atom above another structure of this formula, one from our own calculations in space group F-43m.", "Spins are opposed in all of the Co–Co pairs at 2.58 Å and in none at 3.68 Å. The spins form alternating (001) layers, 1.8 Å apart.", "This is the lowest state found from 23 collinear starts. The list's distances and energies, per Co, are from rougher runs with fewer k-points, on one structure close to the final one. With the two compared states relaxed and with the full k-points, this state lies 33 meV per Co below parallel spins. The list leaves out further states, from −45 up."]}}